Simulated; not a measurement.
{"material": "amorphous SiO₂/largely crystalline HfO₂ with an oxide layer of 75% Sc and 25% Y", "family": "dipole layers between amorphous silica and largely crystalline hafnia", "design": {"dopant": "Y", "codopant": "Sc", "share": 75}, "added_cations_1e14_per_cm2": {"Sc": 5.44, "Y": 1.81}, "method": "Learned potentials made this structure. NEP89 quenched the two films, and PET-MAD relaxed them, and then, with every mass set to 25 u, melted the middle of the stack at 5000 K, held it at 3200 K for 4.5 ps, cooled it to 1400 K in 9 ps and then to 100 K, and relaxed it. r²SCAN at 500 eV (PAW, Γ point, dipole correction) then relaxed it for up to 12 steps, towards 0.12 eV/Å. Atoms tagged 0 stayed where the potentials put them, and those tagged 2 moved as one body. The undoped stacks' and crystalline oxides' values were calculated beforehand in the DFT code, with the same PAW files. A threshold shift is the vacuum step of a blank, which is the same stack with a layer of HfO₂, less this stack's.", "check_against_measurements": "This method missed its check: for six elements, differences between mean shifts were 0.32 V off, where 0.25 was allowed and predicting no change gives 0.44. That supports a large change's direction, and not its size. The other quantities are unchecked. Measured with Sc alone, in other stacks: −0.05 V for a whole film of its oxide, with fixed charge taken out (Adachi et al., ECS Transactions 11(4), 157, 2007). Measured with Y alone, in other stacks: −0.14 V for 0.1 nm of its oxide, and −0.22 V for 0.7 nm (Zheng et al., IEEE Transactions on Electron Devices, 2022).", "limits": "There is no silicon channel, gate metal or fixed charge, and the layer was put at the interface by hand. The potentials have no explicit long-range electrostatics. PET-MAD's energies favour large dipoles more than r²SCAN's do, so it probably exaggerates differences between layers. The slab's free faces can set its gap. The melt's height is fixed by an assumed volume for each oxide, which the added thickness mostly repeats.", "note": "This is one small glass. Its step scatters from glass to glass by 0.6 to 1.2 V, depending on the layer, so only the mean of many is a prediction. A state's shares are as the DFT code divides it among the atoms, and another division would give other shares.", "zero_of_the_shifts": "The blank only adds HfO₂ to HfO₂, which should shift nothing, yet its vacuum step lies 0.26 ± 0.05 V from that of the stack with no layer, for an unknown cause. So the zero of these shifts is unsure by about that much, and those from the blank were mostly more negative than the measured ones. This layer's mean shift is negative from the blank and positive from the stack with no layer, so the calculation doesn't show which way it moves a threshold.", "threshold_shift_of_all_cells_V": {"mean": -0.136, "standard_error": 0.066, "cells": 128, "mean_from_the_stack_with_no_layer": 0.129}, "r2SCAN": {"vacuum_step_hafnia_less_silica_eV": -0.816, "slab_gap_eV": 4.138, "highest_filled_state_shares": {"Si": 0.0, "O": 0.95, "Hf": 0.05, "Sc": 0.01, "Y": 0.0}, "lowest_empty_state_shares": {"Si": 0.0, "O": 0.38, "Hf": 0.57, "Sc": 0.05, "Y": 0.0}, "threshold_shift_V": -0.712, "largest_force_left_eV_per_angstrom": 0.11, "dopants": {"Sc": {"effective_coordination_number": 5.4, "oxygen_bond_angstrom": 2.101, "share_of_its_oxygens_on_Si": 0.3, "share_of_its_oxygens_on_Hf": 0.74}, "Y": {"effective_coordination_number": 5.28, "oxygen_bond_angstrom": 2.263, "share_of_its_oxygens_on_Si": 0.55, "share_of_its_oxygens_on_Hf": 0.55}}, "Si_O_Si_bridges": 43, "oxygens_on_one_Si": 11, "O_O_bonds": 0}, "structure_from_the_learned_potentials": {"cell_angstrom": [10.5, 10.5, 29.0], "elements": "Si O O O O O O O O O Si O Si O O Si Si Si O O O O Si O O O O O Si O O Si O O O Si Si O O O O O O O O Si O Si O O Si Si Si O Si Si Si Si O O Si O O Si O O O Si O O Si O O O Hf Hf Hf O O Hf Hf O O O O Hf O O O Hf O O Hf O O O Hf O O Hf Hf Hf O Hf O O O O Hf O Hf O O O Hf Hf O O O O Hf O Hf O Hf O O O O Hf O O O O O O O Hf O O O O Hf Hf O Sc O O Y O Sc O O O Sc O O O Sc Sc Sc O Y O", "tags": "10111111100010110000100100100100111111000100100010111111100011001100011121121111111122221112121212122121122122222111212221212212122211211121122211111111111111111111", "positions_angstrom": [[6.752, 4.361, 11.661], [1.604, 3.578, 8.687], [8.991, 1.748, 9.507], [10.054, 3.936, 10.387], [7.826, 5.596, 12.05], [8.062, 9.876, 10.116], [7.684, 8.044, 11.938], [6.065, 4.633, 10.211], [9.908, 1.881, 11.947], [5.848, 6.997, 9.05], [1.526, 3.075, 7.154], [8.261, 9.441, 5.423], [9.124, 2.683, 10.797], [1.726, 1.472, 7.089], [10.174, 6.954, 11.765], [1.17, 6.947, 11.103], [8.939, 3.014, 6.069], [4.393, 4.19, 7.096], [9.164, 0.213, 7.546], [5.529, 4.785, 6.037], [4.968, 0.711, 10.676], [5.599, 0.946, 6.251], [9.341, 0.075, 5.928], [1.195, 7.964, 9.859], [7.541, 5.536, 7.607], [2.897, 3.779, 6.49], [4.734, 1.961, 12.994], [0.413, 10.182, 5.666], [8.28, 0.438, 8.866], [2.356, 7.536, 12.096], [4.138, 5.215, 8.329], [7.196, 8.347, 6.055], [3.962, 10.086, 12.825], [6.669, 10.454, 12.456], [0.265, 10.316, 10.478], [10.479, 0.375, 12.003], [1.346, 9.532, 9.537], [0.254, 2.241, 16.006], [1.435, 9.415, 7.906], [3.192, 10.084, 6.018], [8.231, 4.339, 5.366], [9.25, 9.968, 12.545], [5.116, 2.912, 7.792], [6.744, 0.899, 8.581], [8.465, 6.772, 9.744], [7.1, 5.345, 6.047], [7.702, 2.66, 7.092], [7.386, 6.855, 8.551], [2.643, 10.347, 10.024], [7.171, 6.848, 5.367], [1.193, 3.95, 10.208], [5.009, 5.71, 9.593], [5.145, 0.53, 12.304], [7.682, 3.071, 11.425], [4.214, 10.056, 9.834], [8.619, 6.835, 11.342], [7.88, 9.656, 11.736], [1.708, 10.411, 6.65], [7.702, 8.119, 7.584], [9.097, 1.572, 5.277], [6.738, 4.218, 16.302], [4.751, 7.493, 13.066], [4.488, 10.1, 8.247], [6.295, 1.896, 7.39], [1.537, 5.489, 10.57], [1.188, 0.467, 13.081], [5.653, 8.899, 6.073], [4.717, 10.113, 6.638], [10.487, 3.394, 6.58], [1.982, 2.927, 11.147], [3.966, 7.521, 11.658], [4.121, 6.129, 10.852], [4.702, 5.93, 23.723], [3.48, 5.662, 18.969], [7.463, 4.366, 19.457], [6.141, 9.433, 22.196], [2.226, 4.069, 19.498], [6.206, 5.871, 20.152], [1.505, 8.491, 14.993], [8.05, 0.546, 19.526], [2.941, 7.587, 19.669], [8.552, 8.968, 19.346], [8.177, 7.445, 15.014], [8.863, 2.926, 19.63], [2.26, 5.932, 23.671], [0.89, 2.432, 22.191], [9.953, 9.432, 23.722], [5.026, 0.683, 21.905], [3.315, 9.753, 19.6], [1.489, 0.494, 19.45], [7.903, 1.304, 17.725], [10.275, 7.682, 21.908], [4.838, 2.459, 17.544], [5.027, 7.681, 21.909], [7.742, 4.904, 15.179], [10.276, 4.183, 21.907], [1.328, 7.054, 16.31], [2.26, 2.432, 23.664], [8.18, 4.116, 17.377], [8.807, 4.181, 23.3], [6.144, 2.432, 22.201], [1.55, 3.884, 15.918], [9.953, 5.932, 23.722], [10.009, 7.572, 19.444], [0.836, 9.147, 20.099], [5.026, 4.181, 21.908], [2.302, 0.68, 21.709], [2.196, 7.958, 17.896], [0.892, 5.933, 22.196], [2.26, 9.436, 23.669], [3.554, 4.18, 23.297], [7.511, 2.435, 23.678], [7.554, 4.178, 21.716], [5.012, 0.511, 17.811], [4.659, 6.304, 17.253], [8.666, 6.295, 16.431], [7.554, 0.687, 21.716], [5.848, 4.276, 17.854], [7.553, 7.682, 21.715], [4.701, 9.431, 23.72], [3.554, 0.68, 23.294], [3.438, 3.008, 16.334], [6.141, 5.931, 22.198], [3.604, 2.566, 19.171], [3.555, 7.68, 23.298], [7.511, 9.435, 23.669], [8.666, 6.09, 19.383], [2.304, 4.184, 21.71], [10.06, 0.748, 18.854], [8.806, 7.681, 23.299], [9.955, 2.43, 23.72], [10.275, 0.681, 21.904], [5.39, 5.2, 15.582], [2.74, 5.626, 16.297], [4.702, 2.429, 23.723], [1.943, 0.264, 17.567], [6.266, 9.722, 20.071], [9.546, 2.47, 17.78], [7.511, 5.933, 23.671], [6.278, 2.179, 19.969], [1.121, 6.175, 20.033], [2.304, 7.682, 21.714], [0.891, 9.432, 22.195], [8.807, 0.681, 23.299], [3.338, 10.379, 15.455], [2.612, 1.928, 12.642], [1.007, 3.828, 17.931], [10.132, 7.458, 17.433], [6.574, 6.46, 13.985], [5.786, 4.456, 12.939], [3.482, 8.774, 14.32], [6.833, 6.71, 17.416], [0.147, 5.467, 15.735], [2.509, 3.311, 14.055], [4.806, 0.607, 19.817], [4.45, 8.625, 10.566], [1.175, 2.406, 20.159], [6.093, 2.78, 15.806], [4.61, 3.466, 14.446], [3.702, 9.536, 17.337], [6.812, 7.644, 19.348], [4.773, 7.841, 18.661], [1.246, 0.252, 15.51], [4.294, 7.904, 16.008]]}, "structure_after_r2SCAN": {"cell_angstrom": [10.5, 10.5, 29.0], "elements": "Si O O O O O O O O O Si O Si O O Si Si Si O O O O Si O O O O O Si O O Si O O O Si Si O O O O O O O O Si O Si O O Si Si Si O Si Si Si Si O O Si O O Si O O O Si O O Si O O O Hf Hf Hf O O Hf Hf O O O O Hf O O O Hf O O Hf O O O Hf O O Hf Hf Hf O Hf O O O O Hf O Hf O O O Hf Hf O O O O Hf O Hf O Hf O O O O Hf O O O O O O O Hf O O O O Hf Hf O Sc O O Y O Sc O O O Sc O O O Sc Sc Sc O Y O", "tags": "10111111100010110000100100100100111111000100100010111111100011001100011121121111111122221112121212122121122122222111212221212212122211211121122211111111111111111111", "positions_angstrom": [[6.79, 4.332, 11.605], [1.604, 3.578, 8.687], [9.005, 1.74, 9.497], [10.08, 3.893, 10.432], [7.883, 5.541, 11.985], [8.085, 9.84, 10.08], [7.712, 7.985, 11.89], [6.124, 4.616, 10.144], [9.88, 1.808, 11.965], [5.848, 6.997, 9.05], [1.526, 3.075, 7.154], [8.261, 9.441, 5.423], [9.14, 2.64, 10.81], [1.726, 1.472, 7.089], [10.213, 6.921, 11.74], [1.211, 6.911, 11.089], [8.939, 3.014, 6.069], [4.393, 4.19, 7.096], [9.164, 0.213, 7.546], [5.529, 4.785, 6.037], [5.04, 0.666, 10.619], [5.599, 0.946, 6.251], [9.341, 0.075, 5.928], [1.239, 7.94, 9.854], [7.541, 5.536, 7.607], [2.897, 3.779, 6.49], [4.862, 1.922, 12.905], [0.413, 10.182, 5.666], [8.28, 0.438, 8.866], [2.41, 7.491, 12.07], [4.138, 5.215, 8.329], [7.196, 8.347, 6.055], [4.001, 10.088, 12.713], [6.738, 10.388, 12.426], [0.268, 10.307, 10.426], [10.506, 0.325, 11.966], [1.366, 9.512, 9.532], [0.428, 2.097, 15.855], [1.435, 9.415, 7.906], [3.192, 10.084, 6.018], [8.231, 4.339, 5.366], [9.314, 9.865, 12.496], [5.116, 2.912, 7.792], [6.744, 0.899, 8.581], [8.504, 6.756, 9.704], [7.1, 5.345, 6.047], [7.702, 2.66, 7.092], [7.386, 6.855, 8.551], [2.657, 10.334, 10.036], [7.171, 6.848, 5.367], [1.212, 3.907, 10.222], [5.04, 5.682, 9.571], [5.24, 0.49, 12.239], [7.685, 3.02, 11.403], [4.224, 10.028, 9.824], [8.667, 6.791, 11.305], [7.936, 9.59, 11.696], [1.708, 10.411, 6.65], [7.702, 8.119, 7.584], [9.097, 1.572, 5.277], [6.919, 4.098, 16.141], [4.863, 7.482, 12.948], [4.488, 10.1, 8.247], [6.295, 1.896, 7.39], [1.568, 5.444, 10.581], [1.252, 0.389, 12.991], [5.653, 8.899, 6.073], [4.717, 10.113, 6.638], [10.487, 3.394, 6.58], [1.996, 2.842, 11.113], [4.005, 7.471, 11.591], [4.142, 6.066, 10.825], [4.899, 5.756, 23.525], [3.656, 5.497, 18.77], [7.661, 4.237, 19.276], [6.338, 9.259, 21.998], [2.407, 3.909, 19.315], [6.389, 5.713, 19.954], [1.667, 8.376, 14.849], [8.202, 0.412, 19.321], [3.112, 7.434, 19.483], [8.74, 8.805, 19.144], [8.33, 7.364, 14.864], [9.003, 2.718, 19.449], [2.457, 5.758, 23.474], [1.087, 2.258, 21.993], [10.15, 9.258, 23.525], [5.223, 0.509, 21.707], [3.478, 9.59, 19.401], [1.631, 0.326, 19.268], [8.041, 1.176, 17.522], [10.472, 7.508, 21.71], [5.053, 2.311, 17.377], [5.224, 7.507, 21.712], [7.879, 4.814, 14.999], [10.473, 4.009, 21.709], [1.498, 6.911, 16.129], [2.457, 2.258, 23.466], [8.389, 3.986, 17.176], [9.003, 4.006, 23.102], [6.34, 2.258, 22.003], [1.708, 3.748, 15.762], [10.15, 5.757, 23.525], [10.18, 7.412, 19.272], [1.027, 8.963, 19.9], [5.223, 4.007, 21.711], [2.499, 0.505, 21.511], [2.405, 7.788, 17.693], [1.088, 5.759, 21.999], [2.457, 9.262, 23.472], [3.751, 4.005, 23.099], [7.708, 2.26, 23.481], [7.751, 4.003, 21.518], [5.177, 0.361, 17.635], [4.805, 6.166, 17.094], [8.852, 6.172, 16.235], [7.751, 0.513, 21.518], [6.058, 4.127, 17.701], [7.75, 7.508, 21.517], [4.898, 9.257, 23.522], [3.751, 0.506, 23.096], [3.622, 2.904, 16.212], [6.337, 5.756, 22.001], [3.791, 2.418, 18.988], [3.752, 7.506, 23.1], [7.708, 9.261, 23.472], [8.86, 5.924, 19.236], [2.501, 4.009, 21.512], [10.215, 0.578, 18.638], [9.002, 7.507, 23.101], [10.151, 2.256, 23.522], [10.472, 0.507, 21.707], [5.544, 5.078, 15.46], [2.912, 5.492, 16.102], [4.898, 2.255, 23.525], [2.1, 0.095, 17.407], [6.443, 9.558, 19.874], [9.704, 2.32, 17.594], [7.708, 5.759, 23.474], [6.438, 1.987, 19.774], [1.314, 6.015, 19.839], [2.5, 7.507, 21.516], [1.088, 9.258, 21.997], [9.003, 0.507, 23.101], [3.47, 10.29, 15.315], [2.733, 1.788, 12.537], [1.168, 3.705, 17.766], [10.317, 7.285, 17.267], [6.639, 6.428, 13.935], [5.803, 4.464, 12.852], [3.616, 8.699, 14.201], [7.028, 6.549, 17.251], [0.319, 5.32, 15.549], [2.633, 3.167, 13.941], [4.962, 0.446, 19.641], [4.447, 8.573, 10.489], [1.34, 2.24, 19.955], [6.263, 2.672, 15.625], [4.72, 3.389, 14.349], [3.872, 9.398, 17.166], [6.992, 7.508, 19.164], [4.957, 7.692, 18.492], [1.359, 0.1, 15.387], [4.495, 7.785, 15.825]]}, "run_times": ["melt and quench of 2 cells with the learned potential PET-MAD, 64 runs (164 atoms): 3,015 to 5,520 s each on 4 vCPUs (AMD EPYC, Intel Xeon).", "r²SCAN relaxation, 128 runs (164 atoms): 101 to 997 s each on 16 vCPUs (AMD EPYC, Intel Xeon).", "HSE06 single point, 4 runs (164 atoms): 421 to 898 s each on 16 vCPUs (AMD EPYC, Intel Xeon)."]}